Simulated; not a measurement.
{"series": "added Cl, on bare Pt(111)", "what_changes": "the coverage", "about": "These values are gathered from the members' own records, and the series may have further members that aren't given here. A pair of members is compared in the methods that have both. The methods disagree on it if two put it in opposite orders, each by more than any stated margin, and it's otherwise too close to tell if one is within that margin. Signs are counted likewise. A percentage is null where the mean size is within the margin. Agreement between methods doesn't show that they're right.", "quantities": [{"quantity": "the mean energy of 1/2 Cl₂(g) → Cl(surface), in eV", "methods_and_checks": ["r²SCAN+rVV10, on the lowest structures that a search on learned potentials and DFT's relaxations found. A mean or a change counts from the starting surface. RPBE and rev-vdW-DF2 are single points on the r²SCAN+rVV10 structures and lattice, and of those only rev-vdW-DF2 has dispersion. The cell keeps the untreated lattice, so a modified layer can be strained. Energies have no zero-point, thermal or spin–orbit terms, and none is a barrier. Against measurements, r²SCAN+rVV10 overbound atoms on metals by a mean 12% of their bonds (28% for halogens), where RPBE erred by 5%, and its shifts of levels were off by 38%. Both missed our marks."], "members": [{"member": "1.2 per nm², or 1/12 for each (1×1) cell of the unreconstructed face", "note": "The added atoms lie on the surface, and break none of its back bonds. Its own record lists a doubt.", "r²SCAN+rVV10": -1.68, "RPBE": -0.89, "rev-vdW-DF2": -1.45}, {"member": "3.7 per nm², or 1/4 for each (1×1) cell of the unreconstructed face", "note": "The added atoms lie on the surface, and break none of its back bonds. Its own record lists a doubt.", "r²SCAN+rVV10": -1.61, "RPBE": -0.91, "rev-vdW-DF2": -1.4}, {"member": "5.0 per nm², or 1/3 for each (1×1) cell of the unreconstructed face", "note": "The added atoms lie on the surface, and break none of its back bonds. Its own record lists a doubt.", "r²SCAN+rVV10": -1.59, "RPBE": -0.85, "rev-vdW-DF2": -1.37}, {"member": "7.5 per nm², or 1/2 for each (1×1) cell of the unreconstructed face", "note": "The added atoms lie on the surface, and break none of its back bonds. Its own record lists a doubt.", "r²SCAN+rVV10": -1.5, "RPBE": -0.74, "rev-vdW-DF2": -1.29}, {"member": "11.2 per nm², or 3/4 for each (1×1) cell of the unreconstructed face", "note": "Back bonds broken in the cell: 9. Added atoms that lie beneath a neighbour: 2. Atoms other than H, N, O, S and halogens that lie over 1.2 Å from the starting places that they best match: 1 Pt (up to 5.0 Å; 1 lifted by over 1.5 Å, and at most 3.4). Its own record lists a doubt.", "r²SCAN+rVV10": -1.31, "RPBE": -0.68, "rev-vdW-DF2": -1.13}, {"member": "15.0 per nm², or 1 for each (1×1) cell of the unreconstructed face", "note": "Back bonds broken in the cell: 17. Added atoms that lie beneath a neighbour: 5. Atoms other than H, N, O, S and halogens that lie over 1.2 Å from the starting places that they best match: 2 Pt (up to 5.1 Å; 2 lifted by over 1.5 Å, and at most 3.7). Its own record lists a doubt.", "r²SCAN+rVV10": -1.17, "RPBE": -0.56, "rev-vdW-DF2": -1.0}], "agreement": {"margin": 0.03, "all methods": {"on_each_member's_sign": {"agree": 6, "disagree": 0}, "on_each_pair's_order": {"agree": 13, "disagree": 0, "too_close_to_tell": 2}}, "RPBE against r²SCAN+rVV10": {"on_each_member's_sign": {"agree": 6, "disagree": 0}, "on_each_pair's_order": {"agree": 13, "disagree": 0, "too_close_to_tell": 2}, "mean_difference": 0.705, "mean_absolute_difference_as_percent_of_the_mean_size": 47.7, "mean_absolute_difference_in_changes_between_members_as_percent_of_their_mean_size": 37.6}, "rev-vdW-DF2 against r²SCAN+rVV10": {"on_each_member's_sign": {"agree": 6, "disagree": 0}, "on_each_pair's_order": {"agree": 14, "disagree": 0, "too_close_to_tell": 1}, "mean_difference": 0.203, "mean_absolute_difference_as_percent_of_the_mean_size": 13.8, "mean_absolute_difference_in_changes_between_members_as_percent_of_their_mean_size": 11.9}}}, {"quantity": "the change of the work function, in eV", "methods_and_checks": [{"for": ["1.2 per nm², or 1/12 for each (1×1) cell of the unreconstructed face", "3.7 per nm², or 1/4 for each (1×1) cell of the unreconstructed face", "5.0 per nm², or 1/3 for each (1×1) cell of the unreconstructed face", "7.5 per nm², or 1/2 for each (1×1) cell of the unreconstructed face"], "about": "r²SCAN+rVV10, on the lowest structures that a search on learned potentials and DFT's relaxations found. A mean or a change counts from the starting surface. RPBE and rev-vdW-DF2 are single points on the r²SCAN+rVV10 structures and lattice, and of those only rev-vdW-DF2 has dispersion. The cell keeps the untreated lattice, so a modified layer can be strained. Energies have no zero-point, thermal or spin–orbit terms, and none is a barrier. Against measurements, r²SCAN+rVV10 overbound atoms on metals by a mean 12% of their bonds (28% for halogens), where RPBE erred by 5%, and its shifts of levels were off by 38%. Both missed our marks."}, {"for": ["11.2 per nm², or 3/4 for each (1×1) cell of the unreconstructed face", "15.0 per nm², or 1 for each (1×1) cell of the unreconstructed face"], "about": "r²SCAN+rVV10, on the lowest structures that a search on learned potentials and DFT's relaxations found. A mean or a change counts from the starting surface. RPBE and rev-vdW-DF2 are single points on the r²SCAN+rVV10 structures and lattice, and of those only rev-vdW-DF2 has dispersion. The cell keeps the untreated lattice, so a modified layer can be strained. Energies have no zero-point, thermal or spin–orbit terms, and none is a barrier. Against measurements, r²SCAN+rVV10 overbound atoms on metals by a mean 12% of their bonds (28% for halogens), where RPBE erred by 5%, and its shifts of levels were off by 38%. Both missed our marks. A rebuilt layer's shift of levels depends on the structure that its search ended in, which all the methods share. In 76 such layers a second search moved it by a mean 22% (0.24 eV) in r²SCAN+rVV10, and by up to 2 eV, with a change of sign. It moved 78 plain overlayers' shifts by a mean 4%, and seven of those by 0.05 to 0.5 eV."}], "members": [{"member": "1.2 per nm², or 1/12 for each (1×1) cell of the unreconstructed face", "note": "Its own record lists a doubt.", "r²SCAN+rVV10": -0.18, "RPBE": -0.18, "rev-vdW-DF2": -0.22}, {"member": "3.7 per nm², or 1/4 for each (1×1) cell of the unreconstructed face", "note": "Its own record lists a doubt.", "r²SCAN+rVV10": -0.17, "RPBE": -0.15, "rev-vdW-DF2": -0.26}, {"member": "5.0 per nm², or 1/3 for each (1×1) cell of the unreconstructed face", "note": "Its own record lists a doubt.", "r²SCAN+rVV10": -0.18, "RPBE": -0.16, "rev-vdW-DF2": -0.28}, {"member": "7.5 per nm², or 1/2 for each (1×1) cell of the unreconstructed face", "note": "Its own record lists a doubt.", "r²SCAN+rVV10": 0.16, "RPBE": 0.15, "rev-vdW-DF2": 0.01}, {"member": "11.2 per nm², or 3/4 for each (1×1) cell of the unreconstructed face", "note": "Its own record lists a doubt.", "r²SCAN+rVV10": 1.36, "RPBE": 1.28, "rev-vdW-DF2": 1.08}, {"member": "15.0 per nm², or 1 for each (1×1) cell of the unreconstructed face", "note": "Its own record lists a doubt.", "r²SCAN+rVV10": 1.31, "RPBE": 1.27, "rev-vdW-DF2": 1.08}], "agreement": {"margin": 0.03, "all methods": {"on_each_member's_sign": {"agree": 5, "disagree": 0, "too_close_to_tell": 1}, "on_each_pair's_order": {"agree": 11, "disagree": 0, "too_close_to_tell": 4}}, "RPBE against r²SCAN+rVV10": {"on_each_member's_sign": {"agree": 6, "disagree": 0}, "on_each_pair's_order": {"agree": 11, "disagree": 0, "too_close_to_tell": 4}, "mean_difference": -0.015, "mean_absolute_difference_as_percent_of_the_mean_size": 5.1, "mean_absolute_difference_in_changes_between_members_as_percent_of_their_mean_size": 5.5}, "rev-vdW-DF2 against r²SCAN+rVV10": {"on_each_member's_sign": {"agree": 5, "disagree": 0, "too_close_to_tell": 1}, "on_each_pair's_order": {"agree": 11, "disagree": 0, "too_close_to_tell": 4}, "mean_difference": -0.148, "mean_absolute_difference_as_percent_of_the_mean_size": 26.5, "mean_absolute_difference_in_changes_between_members_as_percent_of_their_mean_size": 13.4}}}, {"quantity": "the energy to take off Pt(g), in eV", "methods_and_checks": ["r²SCAN+rVV10. Each value is one local removal from the lowest structure that a search found, with ligands from within 5 Å. What stays behind was only relaxed, so a value is an upper bound, and can jump by several eV between members with the atom that was within reach and how well its hole heals. All the methods share those structures, so their agreement doesn't make such a jump a trend in etching. None has been checked against a measurement. RPBE and rev-vdW-DF2 are single points on the r²SCAN+rVV10 structures and lattice, and of those only rev-vdW-DF2 has dispersion. The cell keeps the untreated lattice, so a modified layer can be strained. Energies have no zero-point, thermal or spin–orbit terms, and none is a barrier."], "members": [{"member": "1.2 per nm², or 1/12 for each (1×1) cell of the unreconstructed face", "note": "Bonds cut: 9 Pt–Pt and 1 Pt–Cl. Its own record lists a doubt.", "r²SCAN+rVV10": 6.89, "RPBE": 5.29, "rev-vdW-DF2": 6.56}, {"member": "3.7 per nm², or 1/4 for each (1×1) cell of the unreconstructed face", "note": "Bonds cut: 9 Pt–Pt and 1 Pt–Cl. Its own record lists a doubt.", "r²SCAN+rVV10": 6.58, "RPBE": 5.21, "rev-vdW-DF2": 6.38}, {"member": "5.0 per nm², or 1/3 for each (1×1) cell of the unreconstructed face", "note": "Bonds cut: 9 Pt–Pt and 1 Pt–Cl. Its own record lists a doubt.", "r²SCAN+rVV10": 6.23, "RPBE": 4.83, "rev-vdW-DF2": 6.04}], "agreement": {"margin": 0.03, "all methods": {"on_each_member's_sign": {"agree": 3, "disagree": 0}, "on_each_pair's_order": {"agree": 3, "disagree": 0}}, "RPBE against r²SCAN+rVV10": {"on_each_member's_sign": {"agree": 3, "disagree": 0}, "on_each_pair's_order": {"agree": 3, "disagree": 0}, "mean_difference": -1.46, "mean_absolute_difference_as_percent_of_the_mean_size": 22.2, "mean_absolute_difference_in_changes_between_members_as_percent_of_their_mean_size": 34.8}, "rev-vdW-DF2 against r²SCAN+rVV10": {"on_each_member's_sign": {"agree": 3, "disagree": 0}, "on_each_pair's_order": {"agree": 3, "disagree": 0}, "mean_difference": -0.24, "mean_absolute_difference_as_percent_of_the_mean_size": 3.7, "mean_absolute_difference_in_changes_between_members_as_percent_of_their_mean_size": 21.2}}}, {"quantity": "the energy to take off PtCl₂(g), in eV", "methods_and_checks": ["r²SCAN+rVV10. Each value is one local removal from the lowest structure that a search found, with ligands from within 5 Å. What stays behind was only relaxed, so a value is an upper bound, and can jump by several eV between members with the atom that was within reach and how well its hole heals. All the methods share those structures, so their agreement doesn't make such a jump a trend in etching. None has been checked against a measurement. RPBE and rev-vdW-DF2 are single points on the r²SCAN+rVV10 structures and lattice, and of those only rev-vdW-DF2 has dispersion. The cell keeps the untreated lattice, so a modified layer can be strained. Energies have no zero-point, thermal or spin–orbit terms, and none is a barrier."], "members": [{"member": "3.7 per nm², or 1/4 for each (1×1) cell of the unreconstructed face", "note": "Bonds cut: 9 Pt–Pt and 4 Pt–Cl. It had none of its 2 ligands, and took 2 from other atoms. With the rest in its lowest known form it would be 4.91 eV in r²SCAN+rVV10, by a run with a doubt. Its own record lists a doubt.", "r²SCAN+rVV10": 5.19, "RPBE": 2.99, "rev-vdW-DF2": 4.73}, {"member": "5.0 per nm², or 1/3 for each (1×1) cell of the unreconstructed face", "note": "Bonds cut: 9 Pt–Pt and 4 Pt–Cl. It had 1 of its 2 ligands, and took 1 from other atoms. Its own record lists a doubt.", "r²SCAN+rVV10": 4.71, "RPBE": 2.25, "rev-vdW-DF2": 4.21}, {"member": "7.5 per nm², or 1/2 for each (1×1) cell of the unreconstructed face", "note": "Bonds cut: 9 Pt–Pt and 2 Pt–Cl. It had 1 of its 2 ligands, and took 1 from other atoms. With the rest in its lowest known form it would be 3.77 eV in r²SCAN+rVV10. Its own record lists a doubt.", "r²SCAN+rVV10": 4.04, "RPBE": 1.58, "rev-vdW-DF2": 3.68}, {"member": "11.2 per nm², or 3/4 for each (1×1) cell of the unreconstructed face", "note": "Bonds cut: 2 Pt–Cl. It had 2 of its 2 ligands already. Its own record lists a doubt.", "r²SCAN+rVV10": 2.33, "RPBE": 1.08, "rev-vdW-DF2": 2.23}, {"member": "15.0 per nm², or 1 for each (1×1) cell of the unreconstructed face", "note": "Bonds cut: 3 Pt–Cl. It had 2 of its 2 ligands already. Its own record lists a doubt.", "r²SCAN+rVV10": 2.74, "RPBE": 0.63, "rev-vdW-DF2": 2.46}], "agreement": {"margin": 0.03, "all methods": {"on_each_member's_sign": {"agree": 5, "disagree": 0}, "on_each_pair's_order": {"agree": 9, "disagree": 1}}, "RPBE against r²SCAN+rVV10": {"on_each_member's_sign": {"agree": 5, "disagree": 0}, "on_each_pair's_order": {"agree": 9, "disagree": 1}, "mean_difference": -2.1, "mean_absolute_difference_as_percent_of_the_mean_size": 55.1, "mean_absolute_difference_in_changes_between_members_as_percent_of_their_mean_size": 36.0}, "rev-vdW-DF2 against r²SCAN+rVV10": {"on_each_member's_sign": {"agree": 5, "disagree": 0}, "on_each_pair's_order": {"agree": 10, "disagree": 0}, "mean_difference": -0.34, "mean_absolute_difference_as_percent_of_the_mean_size": 8.9, "mean_absolute_difference_in_changes_between_members_as_percent_of_their_mean_size": 12.7}}}, {"quantity": "the energy to take off PtCl₄(g), in eV", "methods_and_checks": ["r²SCAN+rVV10. Each value is one local removal from the lowest structure that a search found, with ligands from within 5 Å. What stays behind was only relaxed, so a value is an upper bound, and can jump by several eV between members with the atom that was within reach and how well its hole heals. All the methods share those structures, so their agreement doesn't make such a jump a trend in etching. None has been checked against a measurement. RPBE and rev-vdW-DF2 are single points on the r²SCAN+rVV10 structures and lattice, and of those only rev-vdW-DF2 has dispersion. The cell keeps the untreated lattice, so a modified layer can be strained. Energies have no zero-point, thermal or spin–orbit terms, and none is a barrier."], "members": [{"member": "5.0 per nm², or 1/3 for each (1×1) cell of the unreconstructed face", "note": "Bonds cut: 9 Pt–Pt and 8 Pt–Cl. It had 1 of its 4 ligands, and took 3 from other atoms. Its own record lists a doubt.", "r²SCAN+rVV10": 6.79, "RPBE": 3.45, "rev-vdW-DF2": 5.94}, {"member": "7.5 per nm², or 1/2 for each (1×1) cell of the unreconstructed face", "note": "Bonds cut: 9 Pt–Pt and 6 Pt–Cl. It had 1 of its 4 ligands, and took 3 from other atoms. With the rest in its lowest known form it would be 5.51 eV in r²SCAN+rVV10. Its own record lists a doubt.", "r²SCAN+rVV10": 5.87, "RPBE": 2.52, "rev-vdW-DF2": 5.12}, {"member": "11.2 per nm², or 3/4 for each (1×1) cell of the unreconstructed face", "note": "Bonds cut: 3 Pt–Cl. It had 4 of its 4 ligands, but by the net change it left 1 of those behind, and took 1 from other atoms. Its own record lists a doubt.", "r²SCAN+rVV10": 2.92, "RPBE": 0.71, "rev-vdW-DF2": 2.58}, {"member": "15.0 per nm², or 1 for each (1×1) cell of the unreconstructed face", "note": "Bonds cut: 4 Pt–Cl. It had 4 of its 4 ligands already. Its own record lists a doubt.", "r²SCAN+rVV10": 2.08, "RPBE": 0.26, "rev-vdW-DF2": 1.82}], "agreement": {"margin": 0.03, "all methods": {"on_each_member's_sign": {"agree": 4, "disagree": 0}, "on_each_pair's_order": {"agree": 6, "disagree": 0}}, "RPBE against r²SCAN+rVV10": {"on_each_member's_sign": {"agree": 4, "disagree": 0}, "on_each_pair's_order": {"agree": 6, "disagree": 0}, "mean_difference": -2.68, "mean_absolute_difference_as_percent_of_the_mean_size": 60.7, "mean_absolute_difference_in_changes_between_members_as_percent_of_their_mean_size": 33.5}, "rev-vdW-DF2 against r²SCAN+rVV10": {"on_each_member's_sign": {"agree": 4, "disagree": 0}, "on_each_pair's_order": {"agree": 6, "disagree": 0}, "mean_difference": -0.55, "mean_absolute_difference_as_percent_of_the_mean_size": 12.5, "mean_absolute_difference_in_changes_between_members_as_percent_of_their_mean_size": 12.8}}}]}